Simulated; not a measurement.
{"conductor": "Os (hcp)", "boundary": "(10-13)[1-210] symmetric tilt boundary", "disorientation_deg": 63, "series": ["The resistance of grain boundaries in Os (hcp): symmetric tilt about [1-210]", "The resistance of grain boundaries in Os (hcp): twins by 180° about the boundary's normal", "The resistance of the (10-13)[1-210] symmetric tilt boundary in hcp conductors"], "method": "Landauer transmission at zero bias between two semi-infinite perfect crystals, from plane-wave PAW DFT in our DFT code, in r²SCAN, PBEsol, LAK (the meta-GGA of Lebeda, Aschebrock and Kümmel) and PBEsol+SOC (with spin–orbit coupling), all on one structure. The junction's potential comes from a slab of 78 atoms, with about 15 Å or more of each crystal, k-points that span 38 Å or more, a Gaussian smearing of 0.1 eV and no search for lower electronic states. Each crystal's potential comes from a bulk run of its own. The plane waves fade out smoothly around 540 eV in r²SCAN, 330 eV in PBEsol, 570 eV in LAK and 330 eV in PBEsol+SOC. The conductance per area, G, is averaged over the electrons' energies at 300 K, with the atoms at rest, and is summed over 727 inequivalent k-points in r²SCAN, which the program refined. With G₁ and G₂ the perfect crystals' ballistic conductances, the specific resistance is 1/G − (1/G₁ + 1/G₂)/2, a formula that takes the arriving electrons' directions to be randomised. 1 fΩ m² is 10⁻¹⁵ Ω m². In r²SCAN, PBEsol, LAK and PBEsol+SOC we left out the program's second self-consistent run, at 300 K and on refined k-points.", "structure_found_by": "The clean boundary is flat, ordered and at 0 K. 1,856 trials on interatomic potentials, ranked by the learned potential PET-MAD, proposed its forms. r²SCAN relaxed the best in a periodic bicrystal, whose boundaries are about 12 Å apart, and this is the lowest that ended soundly, or the simplest that ties with it. It was then set between two perfect crystals at r²SCAN's lattice, which were held at the offset of that bicrystal's grains, and r²SCAN relaxed the 19 Å between them again, in a slab with about 7 Å or more of each.", "tests": "On 15 ordered grain boundaries in 11 conductors, 25 Å of each crystal in the slab changed the resistance by at most 0.5%. Relaxing a region about 10 Å thicker around each of those boundaries changed its resistance by at most 2%. As a second code, SIESTA with TBtrans repeated 200 of our smaller ordered boundaries in PBEsol, on the same structures and by the same formula. Of those, 95 had a guest, and 183 were drawn at random. It gave no result on 2 more. Our DFT code's whole resistance differed from SIESTA's by a median 1.3%, and by at most 20%.", "lab_check": "This method missed its lab check. As a share of what measured polycrystals show for each boundary crossed, which is itself uncertain by up to twofold, the median resistance of clean coincidence boundaries was about 90% in Al, 20% in Cu and 20% in Ni. Against less certain measurements it was about 50% in Au and 80% in Mo. Aluminium's coherent twin resisted 9 times as much as in its one measurement, in each of two programs. Earlier studies by this method missed too, as real boundaries in bulk metals resisted more than the calculated ones.", "doubts": ["Some of these results are doubtful; see the notes after them."], "results": {"r²SCAN": {"specific_resistance_fOhm_m2": 0.42, "conductance_per_fOhm_m2": 0.915, "perfect_crystal's_ballistic_conductance_per_fOhm_m2": 1.49, "percent_of_channels_reflected": 38.5, "program's_estimate_of_the_k_sum's_error_in_the_conductance_percent": 0.5}, "PBEsol": {"specific_resistance_fOhm_m2": 0.418, "conductance_per_fOhm_m2": 0.9195, "perfect_crystal's_ballistic_conductance_per_fOhm_m2": 1.49, "percent_of_channels_reflected": 38.4, "program's_estimate_of_the_k_sum's_error_in_the_conductance_percent": 0.5}, "LAK": {"specific_resistance_fOhm_m2": 0.431, "conductance_per_fOhm_m2": 0.8935, "perfect_crystal's_ballistic_conductance_per_fOhm_m2": 1.45, "percent_of_channels_reflected": 38.5, "program's_estimate_of_the_k_sum's_error_in_the_conductance_percent": 0.5}, "PBEsol+SOC": {"specific_resistance_fOhm_m2": 0.457, "conductance_per_fOhm_m2": 0.8621, "perfect_crystal's_ballistic_conductance_per_fOhm_m2": 1.42, "percent_of_channels_reflected": 39.4, "program's_estimate_of_the_k_sum's_error_in_the_conductance_percent": 0.8}}, "range_across_methods_as_percent_of_their_mean": 9.2, "resistivity_that_one_such_boundary_across_a_line_every_10_nm_would_add_uOhm_cm": {"r²SCAN": 4.2, "PBEsol": 4.18, "LAK": 4.31, "PBEsol+SOC": 4.57}, "copper_calculated_likewise": {"boundary": "Σ5 (210)[001] symmetric tilt boundary", "specific_resistance_fOhm_m2": {"r²SCAN": 0.142, "PBEsol": 0.14, "LAK": 0.146}, "this_boundary's_over_that": {"r²SCAN": 3.0, "PBEsol": 3.0, "LAK": 3.0}}, "the_boundary": {"about": "In r²SCAN, for the clean boundary in the periodic bicrystal. A bond joins atoms within 3.28 Å. An atom is disturbed if its neighbours lie, as a root mean square, over a tenth of the shortest bond from their places in either grain.", "lattice_constants_A": [2.738, 2.738, 4.318], "energy_J_m2": 0.932, "excess_volume_A3_per_A2": 0.12, "repeat's_area_A2": 22.8, "the_boundary's_plane_is": "a mirror", "disturbed_atoms_per_nm2": 17.6, "net_bonds_missing_per_nm2": 4.4, "shortest_distances_A": {"bicrystal": {"Os–Os": 2.57}, "bulk": {"Os–Os": 2.68}}}, "its_electrons": {"method": "r²SCAN", "percent_reflected_at_0.15_eV_below_the_Fermi_level_at_it_and_0.15_eV_above": [38, 39, 38], "least_and_most_Bader_charge_e": {"between_the_crystals": {"Os": [-0.03, 0.02]}, "in_the_lower_crystal": {"Os": 0.0}}}, "structure": {"repeat_in_the_plane_A": [[2.738, 0.0, 0.0], [1.369, 8.3213, 0.0]], "lower_crystal": {"fills_the_heights_below_A": 3.133, "vectors_A": [[-2.738, 0.0, 0.0], [1.369, -8.3213, 0.0], [-1.369, 2.027, 1.2303]], "atoms_A": [["Os", 0.0, 0.116, 7.542], ["Os", 1.369, 1.911, 6.107]]}, "atoms_between_A": [["Os", 2.738, 6.167, 3.648], ["Os", 2.738, 2.348, 3.856], ["Os", 1.369, 8.209, 4.87], ["Os", 1.369, 4.377, 5.084], ["Os", 1.369, 1.91, 6.107], ["Os", 2.738, 6.412, 6.293], ["Os", 2.738, 3.927, 7.354], ["Os", 2.738, 0.11, 7.541], ["Os", 1.369, 5.943, 8.525], ["Os", 1.369, 2.14, 8.802], ["Os", 2.738, 7.987, 9.766], ["Os", 2.738, 4.182, 10.072], ["Os", 2.738, 1.742, 11.071], ["Os", 1.369, 6.22, 11.141], ["Os", 1.369, 3.698, 12.418], ["Os", 2.738, 8.192, 12.418], ["Os", 1.369, 6.22, 13.695], ["Os", 2.738, 1.742, 13.765], ["Os", 2.738, 4.182, 14.764], ["Os", 2.738, 7.987, 15.07], ["Os", 1.369, 2.14, 16.034], ["Os", 1.369, 5.943, 16.312], ["Os", 2.738, 0.11, 17.295], ["Os", 2.738, 3.927, 17.482], ["Os", 2.738, 6.412, 18.543], ["Os", 1.369, 1.91, 18.729], ["Os", 1.369, 4.377, 19.752], ["Os", 1.369, 8.209, 19.966], ["Os", 2.738, 2.348, 20.98], ["Os", 2.738, 6.167, 21.188]], "upper_crystal": {"fills_the_heights_above_A": 21.703, "vectors_A": [[2.738, 0.0, 0.0], [-1.369, 8.3213, 0.0], [1.369, -2.027, 1.2303]], "atoms_A": [["Os", 4.107, 8.206, 19.96], ["Os", 2.738, 6.41, 18.525]]}}, "notes_on_the_results": {"doubts": ["In the transmission's longer slab r²SCAN leaves a force of 0.23 eV/Å on a relaxed atom."]}, "run_times": ["r²SCAN relaxation between two leads, in our DFT code (54 atoms): 20 s on one H100.", "r²SCAN transmission in our DFT code (78 atoms): 63 s on one H100.", "PBEsol transmission in our DFT code (78 atoms): 44 s on one H100.", "LAK transmission in our DFT code (78 atoms): 50 s on one H100.", "PBEsol+SOC transmission in our DFT code (78 atoms): 138 s on one H100."]}